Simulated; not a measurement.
{"material": "amorphous Ge₂₅Se₃₈Te₃₇", "family": "infrared chalcogenide glasses", "design": {"base": "Se", "second": "Ge", "second_percent": 25, "third": "Te", "third_percent": 37, "fourth": null, "fourth_percent": 0}, "nominal_atomic_percent": {"Ge": 25.0, "Se": 38.0, "Te": 37.0}, "method": "One cell of this glass, which learned potentials quenched from the melt and DFT then relaxed. One cell's values scatter about the glass's. The melts were cooled under a load, which was chosen to bring six trial glasses near their measured densities. So fast a quench leaves more disorder than a real glass has, and the composition may really crystallise or unmix. VASP then calculated the cells in r²SCAN+rVV10 at one k-point, without spin. A cell counts as relaxed if no force is over 0.15 eV/Å. A learned potential proposes how the ions follow a strain or a field, and directions in which it slides are pinned. That can leave one cell's modulus a fifth too high. The moduli are Voigt's averages, an upper bound. Neighbours are counted within 0.4 Å of the sum of their covalent radii but not across four-membered rings, and their means are over the atoms. The mean bond length averages each kind of bond's median. The formation energy is from the elements' crystals and molecules, whose runs had their own cutoff and k-meshes, with no correction. The electrons' responses are plain r²SCAN's. The spectrum is of independent electrons on a finer mesh, with the empty bands raised by HSE06's shift. Tauc's line is fitted where α is 100,000 to 400,000 per cm. The index is at 1550 nm, from that spectrum alone. The index leaves out the defects' absorption, below the Tauc gap or under 0.25 eV in r²SCAN. A nearly gapless cell's index can be a fifth from the others'.", "check_against_measurements": {"summary": "Against measurements on chalcogenide films and glasses, this method's mean error, and its root-mean-square error in a change, were: density 3% low and 4% (32 cases, and 1 with no value); Young's modulus 14% low and 20% (32 cases); index 7% high and 11% (18 cases); dielectric constant κ 4% high and 24% (8 cases, and 2 with no value); Tauc gap 22% low and 29% (27 cases). Over amorphous materials of all sorts, they were 1% high and 2% for 50 bond lengths, and 1% high and 13% for 53 coordination numbers. Between like materials the Tauc gap did no better than predicting no change. There were too few cases to judge dielectric constant κ. No formation energy or thermal conductivity was compared.", "properties": {"density": {"bar": "met", "least_change_taken_as_resolved": "10%"}, "Young's modulus": {"bar": "missed, with an error in a change of 20%, against a bar of 13% and 44% for predicting no change", "least_change_taken_as_resolved": "22%"}, "refractive index": {"bar": "missed, with an error in a change of 11%, against a bar of 3.5% and 22% for predicting no change", "least_change_taken_as_resolved": "13%"}, "mean bond length": {"bar": "missed, with an error in a change of 2.7% among films, against a bar of 2% and 22% for predicting no change", "least_change_taken_as_resolved": "4%"}, "mean coordination number": {"bar": "missed, with an error in a change of 13% (15% among films), against a bar of 10% and 69% for predicting no change", "least_change_taken_as_resolved": "17%"}}, "failed": {"Tauc gap, between like materials": "an error in a change of 29%, against a bar of 9% and 24% for predicting no change"}}, "atoms_in_the_cell": {"Ge": 25, "Se": 38, "Te": 37}, "density_g_per_cm3": 4.836, "youngs_modulus_gpa": 18.269, "mean_coordination": 2.56, "mean_bond_length_angstrom": 2.529, "formation_energy_ev_per_atom": -0.084, "static_dielectric_constant": 15.437, "refractive_index": 3.257, "tauc_gap_ev": 1.029, "bulk_modulus_gpa": 14.532, "shear_modulus_gpa": 7.078, "electronic_dielectric_constant": 10.331, "hse06_gap_between_levels_at_gamma_ev": 0.679, "failures": [], "structure_from_the_learned_potential": {"cubic_cell_side_angstrom": 14.75, "positions_angstrom": {"Ge": [[0.239, 7.152, 3.272], [6.565, 4.908, 8.936], [10.347, 0.44, 10.834], [8.662, 8.116, 4.555], [3.841, 14.432, 11.086], [11.071, 3.263, 12.882], [5.86, 8.251, 10.148], [9.89, 3.847, 9.623], [4.483, 5.338, 11.815], [9.962, 14.218, 1.161], [0.851, 1.968, 5.966], [10.234, 0.971, 3.83], [5.684, 10.835, 14.553], [5.015, 7.703, 0.618], [8.577, 2.584, 6.53], [1.99, 0.359, 2.97], [12.042, 8.943, 3.982], [14.23, 5.155, 6.182], [13.306, 8.627, 6.196], [10.726, 14.43, 7.196], [2.879, 0.813, 7.941], [9.68, 11.059, 5.963], [3.694, 14.079, 0.082], [1.666, 4.651, 13.116], [8.603, 12.538, 13.011]], "Se": [[8.442, 0.242, 6.997], [6.491, 11.588, 12.455], [8.829, 13.886, 3.268], [8.593, 2.027, 10.483], [2.596, 1.478, 10.164], [7.129, 9.103, 0.576], [13.835, 3.027, 7.076], [6.028, 7.08, 12.245], [11.137, 1.467, 1.703], [10.717, 12.123, 7.803], [9.724, 8.761, 6.585], [11.644, 12.71, 0.61], [5.568, 3.595, 10.641], [7.372, 6.26, 5.247], [11.99, 0.276, 5.281], [13.612, 5.286, 3.865], [5.212, 6.763, 8.368], [10.456, 7.307, 3.242], [11.961, 0.503, 9.063], [0.687, 2.524, 12.651], [4.838, 0.438, 13.076], [3.067, 1.347, 1.138], [0.363, 5.914, 14.662], [9.126, 3.008, 4.253], [8.629, 5.846, 9.563], [0.599, 2.177, 3.643], [10.508, 3.574, 7.368], [9.348, 13.036, 10.783], [2.978, 2.816, 6.635], [13.681, 8.839, 2.239], [0.905, 14.577, 6.979], [8.313, 14.54, 14.245], [4.034, 9.713, 10.352], [11.675, 0.934, 12.728], [6.414, 3.384, 7.078], [5.853, 14.078, 9.919], [3.906, 4.417, 13.933], [11.856, 4.242, 10.815]], "Te": [[1.16, 8.244, 5.482], [11.329, 8.919, 10.234], [12.7, 4.359, 14.641], [4.952, 14.094, 7.494], [6.482, 5.543, 2.903], [13.499, 7.894, 11.511], [12.717, 6.596, 7.685], [3.979, 14.251, 4.508], [3.454, 10.43, 7.761], [7.123, 11.526, 5.939], [2.537, 10.501, 2.713], [12.955, 12.094, 11.986], [0.469, 13.175, 2.195], [8.556, 3.882, 13.274], [11.077, 11.344, 3.775], [2.207, 11.688, 5.204], [9.305, 8.475, 12.119], [14.455, 10.132, 13.048], [14.252, 2.033, 0.083], [5.421, 12.758, 1.546], [2.308, 6.502, 1.832], [5.944, 1.458, 3.763], [7.149, 10.117, 3.543], [13.737, 10.68, 7.81], [4.483, 3.821, 3.471], [3.453, 9.602, 14.195], [10.301, 10.791, 14.037], [1.13, 9.364, 8.936], [2.122, 5.906, 10.887], [14.727, 13.451, 10.237], [7.969, 9.666, 9.724], [4.2, 8.329, 3.288], [1.985, 5.766, 6.478], [9.161, 5.757, 0.482], [1.352, 13.035, 14.221], [2.281, 12.312, 11.269], [11.213, 7.14, 14.009]]}}, "structure_relaxed_by_dft": {"cubic_cell_side_angstrom": 14.85, "positions_angstrom": {"Ge": [[0.239, 7.289, 3.246], [6.669, 4.93, 8.984], [10.413, 0.426, 10.916], [8.75, 8.063, 4.512], [3.856, 14.606, 11.192], [11.157, 3.253, 12.964], [5.931, 8.294, 10.119], [9.955, 3.85, 9.733], [4.567, 5.409, 11.87], [9.966, 14.342, 1.192], [0.869, 1.986, 5.938], [10.266, 0.948, 3.899], [5.787, 10.836, 14.679], [4.97, 7.757, 0.9], [8.643, 2.57, 6.622], [2.098, 0.34, 2.934], [12.118, 9.032, 4.016], [14.267, 5.206, 6.087], [13.353, 8.713, 6.228], [10.716, 14.455, 7.268], [2.877, 0.929, 8.066], [9.561, 11.103, 5.958], [3.769, 14.12, 0.035], [1.799, 4.662, 13.3], [8.641, 12.657, 13.114]], "Se": [[8.445, 0.222, 7.057], [6.528, 11.661, 12.585], [8.788, 14.029, 3.293], [8.654, 2.026, 10.574], [2.566, 1.55, 10.305], [7.21, 9.04, 0.566], [13.855, 3.041, 6.891], [6.071, 7.191, 12.25], [11.192, 1.462, 1.78], [10.602, 12.13, 7.827], [9.577, 8.803, 6.613], [11.633, 12.827, 0.615], [5.645, 3.644, 10.7], [7.394, 6.244, 5.148], [11.994, 0.157, 5.343], [13.702, 5.412, 3.758], [5.284, 6.755, 8.383], [10.617, 7.279, 3.303], [12.008, 0.39, 9.125], [0.776, 2.555, 12.852], [4.916, 0.47, 13.17], [3.228, 1.301, 1.114], [0.489, 5.981, 14.842], [9.195, 2.996, 4.349], [8.729, 5.873, 9.619], [0.642, 2.121, 3.599], [10.582, 3.521, 7.484], [9.358, 13.157, 10.877], [2.928, 2.918, 6.709], [13.803, 9.055, 2.287], [0.916, 14.761, 7.094], [8.317, 14.646, 14.378], [4.094, 9.729, 10.334], [11.749, 0.911, 12.808], [6.489, 3.402, 7.131], [5.863, 14.361, 10.01], [4.075, 4.535, 14.044], [11.949, 4.218, 10.899]], "Te": [[1.114, 8.331, 5.496], [11.424, 8.991, 10.355], [12.771, 4.375, 14.687], [4.883, 14.217, 7.635], [6.572, 5.453, 2.77], [13.603, 7.919, 11.576], [12.747, 6.624, 7.609], [3.988, 14.474, 4.62], [3.409, 10.534, 7.767], [7.027, 11.604, 5.767], [2.807, 10.657, 2.867], [13.152, 12.182, 12.185], [0.692, 13.137, 2.161], [8.653, 3.954, 13.34], [10.939, 11.362, 3.736], [2.075, 11.788, 5.313], [9.378, 8.524, 12.22], [14.618, 10.133, 13.09], [14.372, 2.079, 0.145], [5.486, 12.777, 1.594], [2.317, 6.555, 1.835], [5.921, 1.546, 3.861], [7.292, 10.15, 3.34], [13.801, 10.742, 7.877], [4.459, 3.939, 3.53], [3.532, 9.642, 14.396], [10.303, 10.908, 14.173], [1.094, 9.433, 8.956], [2.155, 5.84, 11.007], [14.827, 13.469, 10.274], [8.047, 9.737, 9.791], [4.543, 8.647, 3.616], [1.914, 5.841, 6.472], [9.27, 5.728, 0.518], [1.406, 13.128, 14.24], [2.361, 12.444, 11.231], [11.285, 7.201, 14.125]]}}, "run_times": ["melt and quench on a learned NEP in LAMMPS, and an anneal on PET-MAD-S 1.6, 6 runs (100 atoms): 657 to 1,114 s each on 4 vCPUs (AMD EPYC, Intel Xeon).", "r²SCAN+rVV10 relaxation in VASP, 6 runs (100 atoms): 599 to 1,266 s each on 16 vCPUs (AMD EPYC).", "r²SCAN response to a field in VASP, 4 runs (100 atoms): 1,834 to 4,206 s each on 16 vCPUs (AMD EPYC).", "r²SCAN+rVV10 force constants in VASP, 4 runs (100 atoms): 787 to 1,098 s each on 16 vCPUs (AMD EPYC, Intel Xeon).", "r²SCAN+rVV10 elastic constants in VASP, 6 runs (100 atoms): 796 to 1,374 s each on 16 vCPUs (AMD EPYC).", "HSE06 levels in VASP, 4 runs (100 atoms): 182 to 254 s each on 16 vCPUs (AMD EPYC, Intel Xeon).", "r²SCAN optical spectrum in VASP, 4 runs (100 atoms): 488 to 933 s each on 16 vCPUs (AMD EPYC)."]}